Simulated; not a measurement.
{"capacitor": "A film of tetragonal (P4mm) PbTiO₃ (001), 9 cation planes thick, ending in PbO, at the polar bulk's lattice, between Pt(001) electrodes", "model": "It's a periodic stack at 0 K, which starts as one domain with abrupt, coherent interfaces, though the search may move their outermost anions. One slab of the electrode joins the film's top to the next image's bottom, which shorts the capacitor. The cell's area is 15.0 Å², each plane has 1 of the film's cations, and the electrodes are strained onto it. All but three planes at each face of the film move sideways as one, so in its middle the octahedra can't tilt, nor the film polarise in its plane. Each electrode is centred on the fourfold axis of a simple perovskite's cell, and the stack is held to whatever symmetry it has.", "method": "Plane-wave PAW DFT in VASP 6.6.1 at 520 eV, with 6 irreducible k-points, Gaussian smearing of 0.15 eV and no spin. For each face the learned potential PET-MAD proposed structures, from the registries that keep a simple perovskite's fourfold axis, at one orientation of the electrode. The whole stack's atoms and its third cell vector were then relaxed in r²SCAN+rVV10, with PET-MAD proposing the steps. Every other method is a single point on that structure. A barrier is the distance from the Fermi level to the film's band edge, extrapolated to its outermost cations along the straight line of the electrostatic potential at its middle's atoms, whose slope is the field. In a polar (001) fluorite that line is fitted with a tail from each face, which falls to 31% a plane, so its field is the one that the middle would have without the faces' distortions. r²SCAN+rVV10's edges are those of a crystal that repeats the film's middle, on a Γ-centred mesh and without spin–orbit coupling. Each other method's edges are those, moved by its difference from r²SCAN+rVV10 in the bulk. r²SCAN+rVV10, PBEsol, LDA and RPBE, whose gaps are too small, are each self-consistent in the whole stack, as is TASK, whose gap is wider. The values with HSE06's edges keep r²SCAN+rVV10's potential and Fermi level in the stack. HSE06's shift of the bulk's edges is calculated with the PAW file Pb_d, and everything else with Pb_d_GW. The polarisation is the Berry phase of the crystal that repeats the middle, and the displacement field adds the electrons' response to the film's field, by PBEsol's optical permittivity. A layer's offset is null where it lacks a fifth or more of the bulk's anions. A contact is a pair within 1.2 times the sum of its covalent radii, and isn't a bond where anions lie between two metals.", "known_errors": "These ideal interfaces miss our marks against measured ones, which are rough, oxidised and full of defects. Our 52 barriers with HSE06's edges are a mean of 0.6 eV (28%) off, counting three that we couldn't calculate as wholly wrong, and their changes between electrodes 0.47 eV (94%), with 71% of signs right. In GaN the Fermi level always came out too near the valence band, by up to 1.2 eV. In our own tests, HSE06 in the whole stack differed from its edges alone by a mean of 0.15 eV, and by up to 0.7 (25%). An electrode twice as thick moved two stacks' barriers by up to 0.07 eV (3%), and Quantum ESPRESSO matched VASP's PBEsol barriers to a mean of 0.01 eV (under 1%). The barriers' changes on switching also miss our mark. Eight are a mean of 0.7 eV (130%) from measured ones, which is worse than guessing no change. SrRuO₃'s screening length on BaTiO₃ is 2.1 and 3.4 times two measured ones. An electrode twice as thick moved two stacks' changes by 0.05 eV (14 and 10%). Faces of nearly the same energy can have very different barriers, and the search can miss a lower one. Between HfO₂, Hf₀.₅Zr₀.₅O₂ and ZrO₂ on one electrode, beyond the usual shift between those films, 30% of the barriers differed by over 0.25 eV (14% of their mean), and the worst by 2.5 eV, which can reverse the change on switching. So such a difference may come from the face that was found, and not from the film or electrode.", "numerical_checks": "The relaxation took 8 DFT points, and left a largest force of 0.026 eV/Å. A single point with spin ended with no moment over 0.05 µB. A finer k-mesh moves PBEsol's barriers by up to 0.042 eV (2.5% of its gap), and the voltage across the film from -0.245 to -0.263 V (by 7%).", "doubts": ["Some of these results are doubtful; see the notes after them."], "the_film's_bulk": {"lattice": "stress-free", "atoms_in_its_cell": 5, "that_cell's_r²SCAN+rVV10_edges_A": [3.879, 3.879, 4.179], "angles_deg": [90.0, 90.0, 90.0], "gaps_eV": {"r²SCAN+rVV10": 2.04, "PBEsol": 1.7, "LDA": 1.64, "RPBE": 1.78, "TASK": 2.55, "HSE06": 2.94}, "the_polar_phase's_r²SCAN+rVV10_polarisation_across_the_film_uC_per_cm2": 91.8, "its_PBEsol_optical_permittivity": 6.77}, "the_electrodes": {"crystal": "fcc Pt", "face": "Pt(001)", "r²SCAN+rVV10_bulk_a_b_c_A": [3.935, 3.935, 3.935], "principal_strains_to_fit_the_film_percent": [-1.4, -1.4], "atomic_planes": 5, "atoms_in_its_first_plane": {"Pt": 2}}, "on_switching": {"about": "The downward state is the upward one inverted. Each electrode keeps one registry in both polarities, but its bonding can change. The effective screening length is ε₀ times the barrier's change over the displacement field's, and is negative where that bonding outweighs the imperfect screening.", "either_electrode": {"electron_barrier_with_the_polarisation_pointing_away_less_towards_it_eV": {"r²SCAN+rVV10": 0.26, "PBEsol": 0.24, "LDA": 0.27, "RPBE": 0.27, "TASK": 0.35, "the_methods_agree_in_sign": "yes", "PBEsol_on_a_finer_k-mesh": 0.26}, "r²SCAN+rVV10_effective_screening_length_A": 0.014}}, "polarised_upwards": {"outcome": "It stays polar, with 93% of the bulk's polarisation across its middle.", "between_the_outermost_cation_planes_A": 16.6, "barriers_at_the_bottom_and_top_eV": {"HSE06's edges on r²SCAN+rVV10's line-up": {"for_electrons": [1.77, 1.51], "for_holes": [1.14, 1.4]}, "r²SCAN+rVV10": {"for_electrons": [1.25, 0.99], "for_holes": [0.77, 1.03]}, "PBEsol": {"for_electrons": [1.04, 0.8], "for_holes": [0.63, 0.87]}, "LDA": {"for_electrons": [1.0, 0.73], "for_holes": [0.62, 0.89]}, "RPBE": {"for_electrons": [1.09, 0.82], "for_holes": [0.67, 0.93]}, "TASK": {"for_electrons": [1.54, 1.19], "for_holes": [0.99, 1.33]}, "PBEsol_on_a_finer_k-mesh": {"for_electrons": [1.08, 0.82], "for_holes": [0.59, 0.85]}}, "upward_field_in_the_film_MV_per_cm": {"r²SCAN+rVV10": -1.6, "PBEsol": -1.5, "LDA": -1.6, "RPBE": -1.6, "TASK": -2.1}, "r²SCAN+rVV10_in_the_middle": {"upward_polarisation_of_its_structure_at_no_field_uC_per_cm2": 85.5, "upward_displacement_field_uC_per_cm2": 84.5, "strain_across_the_film_percent": -0.8}, "r²SCAN+rVV10_cation_planes_from_the_bottom": {"height_A": [0.0, 1.91, 4.11, 6.05, 8.25, 10.19, 12.41, 14.35, 16.6], "cations'_offset_above_their_layer's_anions_A": [0.45, 0.29, 0.42, 0.32, 0.42, 0.31, 0.43, 0.32, 0.45], "that_offset_in_the_bulk_A": [0.47, 0.34, 0.47, 0.34, 0.47, 0.34, 0.47, 0.34, 0.47], "states_at_the_Fermi_level_per_eV_and_cation": [0.13, 0.034, 0.0048, 0.0013, 0.0002, 0.00057, 0.0016, 0.01, 0.068], "cations'_mean_Bader_charge_e": [1.42, 2.29, 1.43, 2.29, 1.43, 2.29, 1.43, 2.29, 1.18]}, "r²SCAN+rVV10_interfaces": {"bottom": {"outermost_cations_to_the_electrode's_first_plane_A": 2.59, "that_plane's_buckling_A": 0.3, "outermost_non-metals'_heights_beyond_those_cations_A": {"O": [0.45]}, "contacts_from_the_film_to_the_electrode": [{"pair": "O–Pt", "per_nm2": 6.6, "shortest_and_mean_A": [1.99, 1.99]}, {"pair": "Pb–Pt", "per_nm2": 6.6, "shortest_and_mean_A": [2.74, 2.74]}], "Bader_charge_of_the_electrode's_nearer_half_e_per_nm2": 0.82, "outermost_non-metals'_mean_Bader_charges_e": {"O": -1.06}, "search": "Of 4 structures relaxed on PET-MAD, no other was distinct and low enough to try in DFT."}, "top": {"outermost_cations_to_the_electrode's_first_plane_A": 2.69, "that_plane's_buckling_A": 0.05, "outermost_non-metals'_heights_beyond_those_cations_A": {"O": [-0.45]}, "contacts_from_the_film_to_the_electrode": [{"pair": "Pb–Pt", "per_nm2": 6.6, "shortest_and_mean_A": [2.67, 2.67]}], "Bader_charge_of_the_electrode's_nearer_half_e_per_nm2": -2.04, "outermost_non-metals'_mean_Bader_charges_e": {"O": -1.16}, "search": "Of 4 structures relaxed on PET-MAD, no other was distinct and low enough to try in DFT."}}, "r²SCAN+rVV10_structure": {"formula": "Pb5O13Ti4Pt10", "cell_A": [[3.879, 0.0, 0.0], [0.0, 3.879, 0.0], [0.0, 0.0, 29.947]], "atoms_x_y_z_A": "Pt 1.94 0.00 -4.64; Pt 0.00 1.94 -4.64; Pt 0.00 0.00 -2.74; Pt 1.94 1.94 -2.44; O 1.94 1.94 -0.45; Pb 0.00 0.00 0.00; O 1.94 0.00 1.62; O 0.00 1.94 1.62; Ti 1.94 1.94 1.91; O 1.94 1.94 3.69; Pb 0.00 0.00 4.11; O 1.94 0.00 5.74; O 0.00 1.94 5.74; Ti 1.94 1.94 6.05; O 1.94 1.94 7.83; Pb 0.00 0.00 8.25; O 1.94 0.00 9.88; O 0.00 1.94 9.88; Ti 1.94 1.94 10.19; O 1.94 1.94 11.97; Pb 0.00 0.00 12.41; O 1.94 0.00 14.03; O 0.00 1.94 14.03; Ti 1.94 1.94 14.35; O 1.94 1.94 16.14; Pb 0.00 0.00 16.60; Pt 0.00 0.00 19.27; Pt 1.94 1.94 19.31; Pt 1.94 0.00 21.29; Pt 0.00 1.94 21.29; Pt 1.94 1.94 23.26; Pt 0.00 0.00 23.34"}}, "notes_on_the_results": {"doubts": ["The film is too thin for its middle to be clear of its faces' distortions. "]}, "run_times": ["r²SCAN+rVV10 relaxation of the film's bulk crystal in VASP (5 atoms): 538 s on 32 vCPUs (AMD EPYC).", "r²SCAN+rVV10, PBEsol, LDA, RPBE, TASK band edges of the film's bulk crystal in VASP (5 atoms): 48 s on 32 vCPUs (AMD EPYC).", "r²SCAN+rVV10, HSE06 band edges of the film's bulk crystal in VASP (5 atoms): 689 s on 32 vCPUs (AMD EPYC).", "r²SCAN+rVV10 Berry phases and PBEsol optical permittivity of the film's bulk crystal in VASP (5 atoms): 880 s on 32 vCPUs (AMD EPYC).", "r²SCAN+rVV10 relaxation of an electrode's bulk crystal in VASP (4 atoms): 309 s on 16 vCPUs (AMD EPYC).", "search for an interface's structure with the learned potential PET-MAD, 2 runs (27 atoms): 49 to 50 s each on 8 vCPUs (Intel Xeon).", "first relaxation of a capacitor with the learned potential PET-MAD (32 atoms): 24 s on 8 vCPUs (Intel Xeon).", "r²SCAN+rVV10 relaxation of a capacitor in VASP, with steps from PET-MAD (32 atoms): 840 s on 32 vCPUs (Intel Xeon).", "r²SCAN+rVV10 single point of a capacitor in VASP, with Bader charges by critic2 (32 atoms): 137 s on 32 vCPUs (AMD EPYC).", "PBEsol, LDA, RPBE single points of a capacitor in VASP (32 atoms): 141 s on 32 vCPUs (AMD EPYC).", "PBEsol single point of a capacitor in VASP (32 atoms): 141 s on 32 vCPUs (AMD EPYC).", "r²SCAN+rVV10 single point of a capacitor with spin in VASP (32 atoms): 357 s on 32 vCPUs (Intel Xeon).", "TASK single point of a capacitor in VASP (32 atoms): 185 s on 32 vCPUs (Intel Xeon).", "r²SCAN+rVV10 band edges and Berry phase of a crystal that repeats the film's middle in VASP (5 atoms): 166 s on 32 vCPUs (AMD EPYC)."]}